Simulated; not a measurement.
{"formula": "Tl3La2ScTe6", "space_group": "C2/m", "property": "orbital make-up of the electronic states", "method": {"name": "r²SCAN+rVV10, with Löwdin's projections of the states", "program": "our DFT code", "known_error": "In our tests on 61 crystals, our DFT code and VASP agreed within 0.05 eV on a centre and 1 point on a share nine times in ten, but another choice of orbitals often changes a share by 10 to 60% of itself, and typically moves a centre by 0.1 eV, or by 0.3 for an early metal's d and 0.7 for a metal's p."}, "notes": ["Our DFT code projects the states on free atoms' orbitals, made orthogonal by Löwdin's method, and our own script averages over energy, so counts and shares are approximate.", "A shell's centre is the mean energy of the middle 80% of its filled states, over all its element's atoms, and its marks are the means around their 10% and 90% points. Its count includes its share of the bonds, so a formally empty shell has one too.", "Energies are from the valence-band top, and states are counted down to −12 eV, or −17 for Tl 6s, Tl 6p, La 5d, Sc 3d, Te 5s and Te 5p. A shell may have gaps between its marks, so its centre is a mean and needn't be a level. Weight in a distant band can pull a mark far out, and the centre too.", "The shares of the highest filled and the lowest empty state are means over any states that are degenerate with them. Those within 0.3 eV can differ, since a flatter band nearby can outweigh that state.", "The rest of the states lies in shells that aren't named, such as most elements' outer s, or in no orbital, as between the atoms. Most metals' empty p shells aren't projected on, so their neighbours' counts and shares take in part of that weight.", "The d shells of La and Sc are wide enough to take in part of the neighbours' states, so their weight in the filled states can be too high.", "The f shell of La is empty in the free atom, so its count is mixed in from other states, and its weight in the filled states depends much on the projection.", "r²SCAN puts the empty f levels of La too low, so their share of the lowest empty states can be too high.", "These states are calculated without spin–orbit coupling, which would split Te 5p and Tl 6p.", "The remaining notes are on the crystal's structure and ground state.", "Without spin–orbit coupling, a narrow gap in r²SCAN+rVV10 of a compound of Sb, Te, Hg or Tl can be too wide as well as too narrow.", "With spin–orbit coupling a gap in r²SCAN+rVV10 is usually too narrow, so it needn't be nearer the real one than the gap without."], "values": {"filled_shells": {"Tl 6s": {"electrons_per_atom": 1.9, "centre_eV": -5.21, "lower_mark_eV": -6.3, "upper_mark_eV": -1.5}, "Tl 6p": {"electrons_per_atom": 1.0, "centre_eV": null, "lower_mark_eV": null, "upper_mark_eV": -1.8}, "La 5d": {"electrons_per_atom": 1.8, "centre_eV": null, "lower_mark_eV": null, "upper_mark_eV": -1.5}, "La 4f": {"electrons_per_atom": 0.2, "centre_eV": -1.72, "lower_mark_eV": -4.4, "upper_mark_eV": -0.9}, "Sc 3d": {"electrons_per_atom": 1.6, "centre_eV": -2.38, "lower_mark_eV": null, "upper_mark_eV": -1.5}, "Te 5s": {"electrons_per_atom": 1.7, "centre_eV": -10.91, "lower_mark_eV": -11.6, "upper_mark_eV": -9.8}, "Te 5p": {"electrons_per_atom": 4.5, "centre_eV": -2.42, "lower_mark_eV": -4.1, "upper_mark_eV": -1.3}}, "shares_within_0.3_eV_of_the_valence_band_top_percent": {"Te 5p": 66, "Tl 6s": 21, "La 4f": 7, "Tl 6p": 2, "La 5d": 1, "Te 5s": 1, "Sc 3d": 1, "the rest": 1}, "shares_within_0.3_eV_of_the_conduction_band_bottom_percent": {"La 5d": 41, "Sc 3d": 38, "Te 5p": 7, "Tl 6p": 3, "La 4f": 3, "Te 5s": 1, "the rest": 7}, "shares_of_the_highest_filled_state_percent": {"Te 5p": 68, "Tl 6s": 22, "La 4f": 9, "Te 5s": 1, "the rest": 1}, "shares_of_the_lowest_empty_state_percent": {"La 5d": 49, "Sc 3d": 29, "Tl 6p": 6, "Te 5p": 4, "La 4f": 1, "the rest": 10}}, "structure": {"cell": {"a": 7.814, "b": 13.5, "c": 8.432, "beta": 107.96}, "sites": [["Tl", "2a", 0, 0, 0], ["Tl", "4g", 0, 0.3265, 0], ["La", "4h", 0, 0.1656, 0.5], ["Sc", "2d", 0, 0.5, 0.5], ["Te", "4i", 0.2637, 0, 0.7234], ["Te", "8j", 0.227, 0.3446, 0.7156]], "relaxed_in": "r²SCAN+rVV10", "starting_structure": "a calculated one from the Alexandria database"}, "ground_state": {"method": "r²SCAN+rVV10", "program": "our DFT code", "energy_above_hull_meV_per_atom": 16, "magnetic_order": "none"}, "notes_on_the_results": {"notes": ["Part of Tl 6p lies far down, among the s bands, which pull its lower mark down to −11.0 eV, and can pull its centre too, which comes out at −4.24 eV, so neither is given as a value.", "Part of La 5d lies far down, among the s bands, which pull its lower mark down to −9.6 eV, and can pull its centre too, which comes out at −3.10 eV, so neither is given as a value.", "Part of Sc 3d lies far down, among the s bands, which pull its lower mark down to −6.4 eV, so that isn't given as a value."]}, "run_times": {"this_property": ["Our DFT code, r²SCAN+rVV10 single point with density of states (12 atoms, 100 k-points, 567-point k-mesh for the density of states): 77 s on 16 vCPUs (Intel Xeon)."]}}